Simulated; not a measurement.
{"fragment": "CH3C(CH)O", "formula": "C3H4O", "face": "η₂-CuAl(001)", "about": "Part of a network of reactions for the thermal atomic layer deposition of CuAl on itself. The slab was cut from the crystal at rev-vdW-DF2's lattice (a = 12.064, b = 4.085, c = 6.914 Å), and is 11.3 Å thick, with its lowest 70% of atoms held and Al and Cu outermost. That cell is monoclinic, with β = 124.9°. In rev-vdW-DF2 it had the lowest surface energy of 43 endings of 6 low-index faces that aren't polar, each in its smallest cell, at chemical potentials midway between those of the film's equilibria with its two neighbouring solids. In rev-vdW-DF2's tests of this slab with Cl, CO and an adatom, a finer k-mesh than the energies' moved an energy of adsorption by up to 0.02 eV (1.6%), a wider cell (where the site was the same) by 0.01 eV (1.1%), and more held layers by 0.05 eV (3.6%), where the percentages are of those energies' mean size. The film is taken to be this form of the crystal, though it may grow in another, or be amorphous.", "method": "Plane-wave PAW DFT. rev-vdW-DF2 made the structures and vibrations, from starts that learned potentials proposed, and r²SCAN+rVV10, optB88-vdW and RPBE are single points on those structures. optB88-vdW is close kin to rev-vdW-DF2, so their agreement shows little, and RPBE has no dispersion, so it binds large fragments too weakly. A star marks what is adsorbed. Each fragment is alone in its cell on a clean face, where a film that grows is crowded and rough. Energies are electronic, with no zero-point energy unless they say so. The slab is Al60Cu55, with its lowest 80 atoms held, in a cell of 1.23 nm² by 30 Å, with a dipole correction. Its k-mesh is 2×2 shifted for structures and 3×3 shifted for energies, which are extrapolated from a Gaussian smearing of 0.2 eV. Each energy had a search for lower electronic states. rev-vdW-DF2's also tested for a magnet, and the other methods have spin only where it found one. Free molecules and solids were relaxed in rev-vdW-DF2 too, in cells and meshes of their own, and each method has one cutoff for them and the slab. Atoms count as bonded within 1.22 times the sum of their covalent radii plus 0.1 Å, and hollows of different stacking aren't told apart. Wavenumbers are with the slab held still, so by the reduced mass the stretch of a bond to one of its atoms is too low, by up to about half where that atom is much the lighter.", "search": "The learned potential PET-MAD relaxed 112 starts, which were made by docking it at random sites. It then tried 64 changes to the lowest. Another learned potential relaxed 144 more starts. DFT relaxed 5 of the proposed structures.", "known_errors": ["Against 9 binding energies of H, O and small molecules on Ru, Rh and Ir, derived from measurements, the mean absolute error was 0.33 eV (29% of the mean size) in rev-vdW-DF2, 0.49 (43%) in r²SCAN+rVV10, 0.33 (29%) in optB88-vdW and 0.29 (25%) in RPBE. In rev-vdW-DF2, all of them were too strong. RPBE's error is mostly that of NH₃ and two alkanes, which it binds too weakly or not at all. In rev-vdW-DF2, 7 differences between them of over 0.2 eV (0.61 on average) were 25% off, and 100% had the right sign. So rev-vdW-DF2 missed our pass mark (0.2 eV and 25%, with differences under 50% off and 85% right in sign). Trends between faces are barely tested. No measured case had a halogen, a precursor or a large ligand, or was on Mo or a compound.", "A random 75 early fragments were searched again, about three times as hard and from another seed. In rev-vdW-DF2 that found a state over 0.1 eV lower (3% of a mean formation energy) in 6 of them, by at most 0.8 eV. The larger ones among them had had about 50 to 65 starts on PET-MAD, where later ones have 112."], "formation_energy_eV": {"reaction": "3 CH4(g) + H2O(g) → CH3C(CH)O* + 5 H2(g)", "rev-vdW-DF2": 1.65, "r²SCAN+rVV10": 2.07, "optB88-vdW": 1.42, "RPBE": 2.69, "range": "1.27 eV, 65% of their mean size (0.65 eV without RPBE)", "signs": "agree"}, "in_rev-vdW-DF2": {"bonded": "C to 2 Al; O to 1 Al", "bonds_to_the_slab_Å": {"C1–Al(s)": [2.08, 2.17], "O8–Al(s)": [1.82]}, "own_bonds_Å": {"C1–H2": 1.1, "C1–C3": 1.41, "C3–C4": 1.5, "C4–H5": 1.1, "C4–H6": 1.1, "C4–H7": 1.09, "C3–O8": 1.3}, "bader_charge_e": -1.61, "bader_charges_e": {"C1": -1.03, "H2": 0.0, "C3": 0.68, "C4": 0.02, "H5": 0.03, "H6": 0.03, "H7": 0.01, "O8": -1.35}, "work_function_eV": {"clean": 4.09, "with_it": 3.81}, "largest_move_of_a_slab_atom_Å": 0.57, "poses_and_their_eV_above_it_on_the_structures_mesh": [["C to 2 Al; O to 1 Al", 0.0], ["C to 1 Al; O to 1 Al", 0.14], ["C to 1 Al and 1 Cu; O to 1 Al", 0.21], ["C to 1 Al and 1 Cu; O to 1 Al", 0.29]], "structure_Å": "C1 0.00 0.00 1.69; H2 -0.42 0.77 2.36; C3 0.63 -1.03 2.42; C4 0.57 -1.12 3.92; H5 0.11 -2.09 4.20; H6 1.59 -1.12 4.33; H7 -0.01 -0.30 4.36; O8 1.34 -1.99 1.88; Al(s) 1.14 0.79 0.15; Al(s) -1.57 -0.57 0.31; Al(s) 1.47 -2.67 0.19"}, "run_times": ["a search for a fragment's poses with the learned potential PET-MAD (123 atoms): 952 s on 16 vCPUs (AMD EPYC).", "relaxations with a learned potential, and not DFT (123 atoms): 31 s on one shared H100.", "rev-vdW-DF2 relaxation of a slab, 6 runs (115 to 123 atoms): 109 to 803 s each on 16 vCPUs (AMD EPYC, Intel Xeon).", "rev-vdW-DF2 single point on a slab, with a search for lower electronic states, 3 runs (115 to 123 atoms): 36 to 852 s each on 16 vCPUs (AMD EPYC, Intel Xeon).", "r²SCAN+rVV10 single point on a slab, with a search for lower electronic states, 2 runs (115 to 123 atoms): 228 to 273 s each on 16 vCPUs (AMD EPYC).", "optB88-vdW single point on a slab, with a search for lower electronic states, 2 runs (115 to 123 atoms): 93 to 135 s each on 16 vCPUs (AMD EPYC, Intel Xeon).", "RPBE single point on a slab, with a search for lower electronic states, 2 runs (115 to 123 atoms): 85 to 117 s each on 16 vCPUs (AMD EPYC, Intel Xeon).", "rev-vdW-DF2 force constants of an adsorbate by finite differences in the DFT code, 2 runs (123 atoms): 800 to 1,014 s each on 16 vCPUs (AMD EPYC, Intel Xeon)."]}